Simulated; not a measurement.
{"material": "amorphous Ti₀.₆Ca₀.₄O₁.₁₆N₀.₂₉ on GaN", "family": "amorphous insulators on GaN and silicon carbide", "design": {"channel": "GaN", "host": "Ti", "guest": "Ca", "share": 0.4, "nitrogen": 0.2}, "what": "one periodic stack of amorphous Ti₀.₆Ca₀.₄O₁.₁₆N₀.₂₉ and GaN(0001), with two interfaces", "formula": "Ca19Ga120Ti28H18N136O60", "method": "Quenched from the melt with the learned potential PET-MAD, and partly relaxed in r²SCAN with the channel's inner planes held. The barriers use this stack's line-up, HSE06 edges for the channel, and dielectric-dependent PBE0 edges for the vibrating glass. The channel is two mirrored halves, whose backs are capped with hydrogen and face each other across a gap.", "check_against_measurements": {"summary": "Barriers for holes were compared with 18 photoemission values from three groups, mostly of simple oxides on GaN. A change of insulator within one group's values was 0.63 eV off, against 1.03 eV for predicting no change, but among the metal oxides alone it was hardly better than predicting no change. Barriers for electrons failed the same check (1.6 eV off, no better than no change), and oxynitrides, the interface's own dipole and the other properties are unchecked.", "properties": {"barrier for holes": {"bar": "missed, with an error in a change of 0.63 eV, where 0.5 was allowed and predicting no change gives 1.03", "least_change_taken_as_resolved": "0.65 eV"}}, "failed": {"barrier for electrons": "an error in a change of 1.63 eV, against a bar of 0.50 and 1.60 for predicting no change"}}, "known_limit": "Against 12 measured cases on GaN and SiC, ten of this method's conduction edges were within about 0.8 eV, as often high as low. MgO's was about 3 eV too low, and that of an oxide of Al and Ti 1.5 eV too high. So a change in the barrier for electrons between insulators was no better than predicting none.", "caveats": ["By our own rule, a cell is partly crystallised if its cations' strongest Bragg peak is over half a perfect crystal's. Glassy ones have 0.15 to 0.4 of it, and some lie between.", "The hybrid's gaps of these glasses can miss those of real films by about 2 eV either way. Silica's is 9.9 eV against a measured 8.9 (Afanas'ev and Stesmans, 2000), and MgO's barriers on GaN are 2.3 eV for holes and 0.1 for electrons, against a measured 1.2 and 2.8 (Supardan and colleagues, 2019)."], "against_photoemission": "This very pair wasn't compared. In the check's TiO₂ on GaN, the insulator's conduction edge over the channel's valence edge is 0.53 eV above one group's measured value, and the barrier for holes is 0.34 eV above one group's measured value. Nitrogen moves the valence edge, and this design may miss by another amount.", "quench_ps": 13.8, "partly_crystallised": false, "strongest_bragg_peak_of_the_cations": 0.315, "barriers_ev": {"electrons": 1.03, "holes": -0.083}, "r2scan_gap_at_one_k_point_ev": 1.807, "largest_force_left_ev_angstrom": 0.093, "structure_from_learned_potential": {"lattice_angstrom": [[9.567, 5.524, 0.0], [-9.567, 5.524, 0.0], [0.0, 0.0, 46.862]], "sites_fractional": [["Ga", 0.9994, 0.5038, 0.6004], ["Ga", 0.1662, 0.8407, 0.5984], ["Ga", 0.0025, 0.0072, 0.599], ["Ga", 0.1642, 0.3383, 0.6012], ["Ga", 0.3277, 0.671, 0.6009], ["Ga", 0.3287, 0.1704, 0.5993], ["Ga", 0.4979, 0.5027, 0.5902], ["Ga", 0.6606, 0.8397, 0.596], ["Ga", 0.5028, 0.0142, 0.5996], ["Ga", 0.6645, 0.3384, 0.5987], ["Ga", 0.833, 0.6767, 0.5974], ["Ga", 0.8346, 0.169, 0.5986], ["N", 0.1642, 0.67, 0.5857], ["N", 0.335, 0.0075, 0.5846], ["N", 0.1657, 0.1748, 0.5849], ["N", 0.3308, 0.5056, 0.586], ["N", 0.4918, 0.8382, 0.5859], ["N", 0.4974, 0.3359, 0.5839], ["N", 0.6633, 0.6716, 0.5837], ["N", 0.8323, 0.0026, 0.5842], ["N", 0.6712, 0.1747, 0.5846], ["N", 0.833, 0.5072, 0.5861], ["N", 0.9983, 0.8401, 0.5837], ["N", 0.0003, 0.339, 0.5853], ["Ga", 0.1659, 0.667, 0.5439], ["Ga", 0.3338, 0.0008, 0.5435], ["Ga", 0.1666, 0.1677, 0.5436], ["Ga", 0.33, 0.5003, 0.5429], ["Ga", 0.4976, 0.834, 0.5437], ["Ga", 0.4995, 0.331, 0.5422], ["Ga", 0.6684, 0.6688, 0.5418], ["Ga", 0.8346, 0.0013, 0.543], ["Ga", 0.6675, 0.1671, 0.5434], ["Ga", 0.834, 0.5007, 0.5439], ["Ga", 0.0005, 0.8349, 0.5429], ["Ga", 1.0, 0.3341, 0.5438], ["N", 0.0, 0.5, 0.5297], ["N", 0.1667, 0.8333, 0.5297], ["N", 0.0, 0.0, 0.5297], ["N", 0.1667, 0.3333, 0.5297], ["N", 0.3333, 0.6667, 0.5297], ["N", 0.3333, 0.1667, 0.5297], ["N", 0.5, 0.5, 0.5297], ["N", 0.6667, 0.8333, 0.5297], ["N", 0.5, 0.0, 0.5297], ["N", 0.6667, 0.3333, 0.5297], ["N", 0.8333, 0.6667, 0.5297], ["N", 0.8333, 0.1667, 0.5297], ["Ga", 0.0, 0.5, 0.4879], ["Ga", 0.1667, 0.8333, 0.4879], ["Ga", 0.0, 0.0, 0.4879], ["Ga", 0.1667, 0.3333, 0.4879], ["Ga", 0.3333, 0.6667, 0.4879], ["Ga", 0.3333, 0.1667, 0.4879], ["Ga", 0.5, 0.5, 0.4879], ["Ga", 0.6667, 0.8333, 0.4879], ["Ga", 0.5, 0.0, 0.4879], ["Ga", 0.6667, 0.3333, 0.4879], ["Ga", 0.8333, 0.6667, 0.4879], ["Ga", 0.8333, 0.1667, 0.4879], ["N", 0.1667, 0.6667, 0.4742], ["N", 0.3333, 1.0, 0.4742], ["N", 0.1667, 0.1667, 0.4742], ["N", 0.3333, 0.5, 0.4742], ["N", 0.5, 0.8333, 0.4742], ["N", 0.5, 0.3333, 0.4742], ["N", 0.6667, 0.6667, 0.4742], ["N", 0.8333, 1.0, 0.4742], ["N", 0.6667, 0.1667, 0.4742], ["N", 0.8333, 0.5, 0.4742], ["N", 0.0, 0.8333, 0.4742], ["N", 1.0, 0.3333, 0.4742], ["Ga", 0.1667, 0.6667, 0.4325], ["Ga", 0.3333, 1.0, 0.4325], ["Ga", 0.1667, 0.1667, 0.4325], ["Ga", 0.3333, 0.5, 0.4325], ["Ga", 0.5, 0.8333, 0.4325], ["Ga", 0.5, 0.3333, 0.4325], ["Ga", 0.6667, 0.6667, 0.4325], ["Ga", 0.8333, 1.0, 0.4325], ["Ga", 0.6667, 0.1667, 0.4325], ["Ga", 0.8333, 0.5, 0.4325], ["Ga", 0.0, 0.8333, 0.4325], ["Ga", 1.0, 0.3333, 0.4325], ["N", 0.0, 0.5, 0.4188], ["N", 0.1667, 0.8333, 0.4188], ["N", 0.0, 0.0, 0.4188], ["N", 0.1667, 0.3333, 0.4188], ["N", 0.3333, 0.6667, 0.4188], ["N", 0.3333, 0.1667, 0.4188], ["N", 0.5, 0.5, 0.4188], ["N", 0.6667, 0.8333, 0.4188], ["N", 0.5, 0.0, 0.4188], ["N", 0.6667, 0.3333, 0.4188], ["N", 0.8333, 0.6667, 0.4188], ["N", 0.8333, 0.1667, 0.4188], ["Ga", 0.0, 0.5, 0.377], ["Ga", 0.1667, 0.8333, 0.377], ["Ga", 0.0, 0.0, 0.377], ["Ga", 0.1667, 0.3333, 0.377], ["Ga", 0.3333, 0.6667, 0.377], ["Ga", 0.3333, 0.1667, 0.377], ["Ga", 0.5, 0.5, 0.377], ["Ga", 0.6667, 0.8333, 0.377], ["Ga", 0.5, 0.0, 0.377], ["Ga", 0.6667, 0.3333, 0.377], ["Ga", 0.8333, 0.6667, 0.377], ["Ga", 0.8333, 0.1667, 0.377], ["N", 0.1667, 0.6667, 0.3634], ["N", 0.3333, 1.0, 0.3634], ["N", 0.1667, 0.1667, 0.3634], ["N", 0.3333, 0.5, 0.3634], ["N", 0.5, 0.8333, 0.3634], ["N", 0.5, 0.3333, 0.3634], ["N", 0.6667, 0.6667, 0.3634], ["N", 0.8333, 1.0, 0.3634], ["N", 0.6667, 0.1667, 0.3634], ["N", 0.8333, 0.5, 0.3634], ["N", 0.0, 0.8333, 0.3634], ["N", 1.0, 0.3333, 0.3634], ["H", 0.3333, 1.0, 0.3416], ["H", 0.1667, 0.1667, 0.3416], ["H", 0.3333, 0.5, 0.3416], ["H", 0.5, 0.8333, 0.3416], ["H", 0.6667, 0.6667, 0.3416], ["H", 0.6667, 0.1667, 0.3416], ["H", 0.8333, 0.5, 0.3416], ["H", 0.0, 0.8333, 0.3416], ["H", 1.0, 0.3333, 0.3416], ["Ga", 0.9961, 0.4993, 0.9999], ["Ga", 0.165, 0.8326, 0.9986], ["Ga", 0.9953, 0.9952, 0.0002], ["Ga", 0.1635, 0.3295, 0.002], ["Ga", 0.3294, 0.6635, 0.9998], ["Ga", 0.3316, 0.1652, 0.0028], ["Ga", 0.4943, 0.498, 0.9985], ["Ga", 0.663, 0.8278, 0.9977], ["Ga", 0.4966, 0.9962, 0.0022], ["Ga", 0.6659, 0.3309, 0.9991], ["Ga", 0.8332, 0.6663, 0.999], ["Ga", 0.8283, 0.1636, 0.0076], ["N", 0.1638, 0.6649, 0.0134], ["N", 0.3298, 0.9966, 0.0143], ["N", 0.1614, 0.1614, 0.0148], ["N", 0.3275, 0.4979, 0.0141], ["N", 0.497, 0.8279, 0.0139], ["N", 0.4999, 0.3335, 0.0134], ["N", 0.6657, 0.6645, 0.0129], ["N", 0.8296, 0.9963, 0.0135], ["N", 0.6623, 0.1633, 0.0153], ["N", 0.8311, 0.4992, 0.0132], ["N", 0.9985, 0.8321, 0.0136], ["N", 0.9959, 0.3323, 0.0138], ["Ga", 0.167, 0.6671, 0.0551], ["Ga", 0.3321, 0.9987, 0.0558], ["Ga", 0.1658, 0.1655, 0.056], ["Ga", 0.3338, 0.5007, 0.0554], ["Ga", 0.4999, 0.8319, 0.0553], ["Ga", 0.5007, 0.3345, 0.0551], ["Ga", 0.6667, 0.6663, 0.0546], ["Ga", 0.8327, 0.9972, 0.056], ["Ga", 0.6646, 0.1667, 0.0568], ["Ga", 0.833, 0.5004, 0.055], ["Ga", 1.0, 0.8326, 0.0551], ["Ga", 0.0012, 0.3352, 0.0563], ["N", 0.0, 0.5, 0.0691], ["N", 0.1667, 0.8333, 0.0691], ["N", 0.0, 0.0, 0.0691], ["N", 0.1667, 0.3333, 0.0691], ["N", 0.3333, 0.6667, 0.0691], ["N", 0.3333, 0.1667, 0.0691], ["N", 0.5, 0.5, 0.0691], ["N", 0.6667, 0.8333, 0.0691], ["N", 0.5, 0.0, 0.0691], ["N", 0.6667, 0.3333, 0.0691], ["N", 0.8333, 0.6667, 0.0691], ["N", 0.8333, 0.1667, 0.0691], ["Ga", 0.0, 0.5, 0.1108], ["Ga", 0.1667, 0.8333, 0.1108], ["Ga", 0.0, 0.0, 0.1108], ["Ga", 0.1667, 0.3333, 0.1108], ["Ga", 0.3333, 0.6667, 0.1108], ["Ga", 0.3333, 0.1667, 0.1108], ["Ga", 0.5, 0.5, 0.1108], ["Ga", 0.6667, 0.8333, 0.1108], ["Ga", 0.5, 0.0, 0.1108], ["Ga", 0.6667, 0.3333, 0.1108], ["Ga", 0.8333, 0.6667, 0.1108], ["Ga", 0.8333, 0.1667, 0.1108], ["N", 0.1667, 0.6667, 0.1245], ["N", 0.3333, 1.0, 0.1245], ["N", 0.1667, 0.1667, 0.1245], ["N", 0.3333, 0.5, 0.1245], ["N", 0.5, 0.8333, 0.1245], ["N", 0.5, 0.3333, 0.1245], ["N", 0.6667, 0.6667, 0.1245], ["N", 0.8333, 1.0, 0.1245], ["N", 0.6667, 0.1667, 0.1245], ["N", 0.8333, 0.5, 0.1245], ["N", 0.0, 0.8333, 0.1245], ["N", 1.0, 0.3333, 0.1245], ["Ga", 0.1667, 0.6667, 0.1663], ["Ga", 0.3333, 1.0, 0.1663], ["Ga", 0.1667, 0.1667, 0.1663], ["Ga", 0.3333, 0.5, 0.1663], ["Ga", 0.5, 0.8333, 0.1663], ["Ga", 0.5, 0.3333, 0.1663], ["Ga", 0.6667, 0.6667, 0.1663], ["Ga", 0.8333, 1.0, 0.1663], ["Ga", 0.6667, 0.1667, 0.1663], ["Ga", 0.8333, 0.5, 0.1663], ["Ga", 0.0, 0.8333, 0.1663], ["Ga", 1.0, 0.3333, 0.1663], ["N", 0.0, 0.5, 0.1799], ["N", 0.1667, 0.8333, 0.1799], ["N", 0.0, 0.0, 0.1799], ["N", 0.1667, 0.3333, 0.1799], ["N", 0.3333, 0.6667, 0.1799], ["N", 0.3333, 0.1667, 0.1799], ["N", 0.5, 0.5, 0.1799], ["N", 0.6667, 0.8333, 0.1799], ["N", 0.5, 0.0, 0.1799], ["N", 0.6667, 0.3333, 0.1799], ["N", 0.8333, 0.6667, 0.1799], ["N", 0.8333, 0.1667, 0.1799], ["Ga", 0.0, 0.5, 0.2217], ["Ga", 0.1667, 0.8333, 0.2217], ["Ga", 0.0, 0.0, 0.2217], ["Ga", 0.1667, 0.3333, 0.2217], ["Ga", 0.3333, 0.6667, 0.2217], ["Ga", 0.3333, 0.1667, 0.2217], ["Ga", 0.5, 0.5, 0.2217], ["Ga", 0.6667, 0.8333, 0.2217], ["Ga", 0.5, 0.0, 0.2217], ["Ga", 0.6667, 0.3333, 0.2217], ["Ga", 0.8333, 0.6667, 0.2217], ["Ga", 0.8333, 0.1667, 0.2217], ["N", 0.1667, 0.6667, 0.2353], ["N", 0.3333, 1.0, 0.2353], ["N", 0.1667, 0.1667, 0.2353], ["N", 0.3333, 0.5, 0.2353], ["N", 0.5, 0.8333, 0.2353], ["N", 0.5, 0.3333, 0.2353], ["N", 0.6667, 0.6667, 0.2353], ["N", 0.8333, 1.0, 0.2353], ["N", 0.6667, 0.1667, 0.2353], ["N", 0.8333, 0.5, 0.2353], ["N", 0.0, 0.8333, 0.2353], ["N", 1.0, 0.3333, 0.2353], ["H", 0.3333, 1.0, 0.2571], ["H", 0.1667, 0.1667, 0.2571], ["H", 0.3333, 0.5, 0.2571], ["H", 0.5, 0.8333, 0.2571], ["H", 0.6667, 0.6667, 0.2571], ["H", 0.6667, 0.1667, 0.2571], ["H", 0.8333, 0.5, 0.2571], ["H", 0.0, 0.8333, 0.2571], ["H", 1.0, 0.3333, 0.2571], ["N", 0.1497, 0.8648, 0.6366], ["O", 0.974, 0.5888, 0.7618], ["Ti", 0.0953, 0.0957, 0.817], ["O", 0.8273, 0.6131, 0.7003], ["O", 0.9949, 0.9969, 0.9596], ["O", 0.3418, 0.1694, 0.8131], ["Ca", 0.0221, 0.3222, 0.7907], ["O", 0.1142, 0.0056, 0.8514], ["O", 0.5599, 0.9035, 0.9105], ["O", 0.1502, 0.2997, 0.9634], ["Ca", 0.8113, 0.4143, 0.926], ["O", 0.7789, 0.8612, 0.6872], ["Ti", 0.1848, 0.8608, 0.8487], ["O", 0.5902, 0.2296, 0.8619], ["O", 0.7486, 0.558, 0.7925], ["Ca", 0.9277, 0.4907, 0.7179], ["Ca", 0.4897, 0.8643, 0.6624], ["O", 0.6575, 0.8471, 0.6353], ["Ca", 0.5416, 0.9804, 0.8689], ["Ti", 0.418, 0.1716, 0.8487], ["Ti", 0.0022, 0.8096, 0.9359], ["O", 0.1199, 0.6317, 0.6893], ["O", 0.9657, 0.4168, 0.8668], ["O", 0.3727, 0.6589, 0.7596], ["Ti", 0.2673, 0.9881, 0.7736], ["N", 0.1617, 0.355, 0.6418], ["O", 0.7099, 0.8773, 0.7815], ["N", 0.5802, 0.6371, 0.7243], ["O", 0.7198, 0.3568, 0.7413], ["Ca", 0.9761, 0.7389, 0.7979], ["O", 0.7587, 0.103, 0.8498], ["Ti", 0.1722, 0.6212, 0.7647], ["N", 0.3278, 0.184, 0.6393], ["O", 0.2237, 0.8762, 0.8125], ["O", 0.1967, 0.2958, 0.8127], ["N", 0.9215, 0.0819, 0.8081], ["Ti", 0.504, 0.8453, 0.9458], ["O", 0.75, 0.5098, 0.8837], ["Ca", 0.5927, 0.6321, 0.7748], ["Ca", 0.4875, 0.1595, 0.9377], ["N", 0.0048, 0.6973, 0.8527], ["O", 0.8039, 0.2001, 0.9076], ["N", 0.0182, 0.6746, 0.9108], ["Ca", 0.8042, 0.313, 0.6591], ["O", 0.0621, 0.9006, 0.6914], ["Ti", 0.1731, 0.5297, 0.6659], ["O", 0.3228, 0.6794, 0.9584], ["N", 0.2677, 0.4905, 0.6984], ["O", 0.8529, 0.8034, 0.9067], ["Ti", 0.7985, 0.4452, 0.774], ["Ti", 0.0712, 0.0342, 0.7197], ["O", 0.3484, 0.0018, 0.8668], ["Ca", 0.7644, 0.4227, 0.8392], ["Ti", 0.0896, 0.6033, 0.8788], ["Ti", 0.3896, 0.3693, 0.8089], ["O", 0.1288, 0.0016, 0.9147], ["O", 0.2087, 0.2591, 0.9142], ["Ca", 0.6521, 0.6312, 0.9339], ["O", 0.4481, 0.0884, 0.7648], ["Ca", 0.4842, 0.2709, 0.7363], ["O", 0.3141, 0.1574, 0.9632], ["N", 0.2396, 0.818, 0.7596], ["Ca", 0.2368, 0.856, 0.7102], ["Ti", 0.0201, 0.1974, 0.6583], ["O", 0.4513, 0.5698, 0.8169], ["Ca", 0.3655, 0.7255, 0.8191], ["Ti", 0.9131, 0.9957, 0.7706], ["Ti", 0.1753, 0.005, 0.6584], ["Ti", 0.8661, 0.6956, 0.8771], ["Ti", 0.5759, 0.6353, 0.8491], ["N", 0.1445, 0.8122, 0.9583], ["O", 0.5531, 0.9634, 0.8075], ["O", 0.314, 0.6598, 0.6415], ["Ti", 0.4145, 0.6427, 0.7213], ["O", 0.6422, 0.3336, 0.6371], ["O", 0.1858, 0.5737, 0.9085], ["N", 0.005, 0.1483, 0.7445], ["N", 0.5184, 0.566, 0.886], ["Ti", 0.1491, 0.1181, 0.8862], ["O", 0.2539, 0.7339, 0.86], ["Ca", 0.5035, 0.9185, 0.7588], ["O", 0.9745, 0.3187, 0.6894], ["O", 0.8553, 0.1713, 0.6381], ["Ti", 0.4731, 0.1789, 0.6578], ["O", 0.1576, 0.5711, 0.8002], ["O", 0.0859, 0.4397, 0.7451], ["O", 0.4936, 0.9892, 0.9631], ["O", 0.8487, 0.6812, 0.9591], ["O", 0.3446, 0.0182, 0.6782], ["O", 0.8188, 0.7099, 0.6361], ["O", 0.8306, 0.348, 0.8003], ["O", 0.894, 0.8584, 0.74], ["Ti", 0.165, 0.1557, 0.9471], ["Ti", 0.0927, 0.3128, 0.7172], ["Ca", 0.3507, 0.3637, 0.6723], ["O", 0.5345, 0.4132, 0.8392], ["Ti", 0.8176, 0.864, 0.6503], ["N", 0.1272, 0.1843, 0.6925], ["O", 0.5035, 0.2947, 0.688], ["O", 0.6792, 0.3019, 0.962], ["O", 0.557, 0.3697, 0.9194], ["N", 0.997, 0.0228, 0.6402], ["Ti", 0.1383, 0.6514, 0.9408], ["Ca", 0.8085, 0.9841, 0.9215], ["Ca", 0.3075, 0.4787, 0.9307], ["O", 0.2284, 0.0577, 0.7368], ["O", 0.5933, 0.8144, 0.8444], ["O", 0.0074, 0.5005, 0.96], ["O", 0.5309, 0.0514, 0.6383], ["N", 0.0696, 0.9797, 0.7864], ["N", 0.6568, 0.8382, 0.9579], ["Ca", 0.978, 0.683, 0.6622], ["O", 0.4418, 0.392, 0.7734], ["O", 0.4727, 0.5113, 0.9611], ["Ti", 0.5363, 0.4086, 0.8841], ["O", 0.9886, 0.1307, 0.8818], ["Ti", 0.889, 0.2232, 0.8747], ["Ti", 0.707, 0.963, 0.8179], ["Ti", 0.7687, 0.7279, 0.7132], ["O", 0.7655, 0.7066, 0.8463], ["O", 0.9973, 0.5009, 0.6404], ["O", 0.4454, 0.8157, 0.7099], ["O", 0.3443, 0.2427, 0.8745]]}, "structure_after_r2scan": {"lattice_angstrom": [[9.567, 5.524, 0.0], [-9.567, 5.524, 0.0], [0.0, 0.0, 46.862]], "sites_fractional": [["Ga", 0.0022, 0.4998, 0.6006], ["Ga", 0.169, 0.8373, 0.5979], ["Ga", 0.005, 0.0036, 0.5992], ["Ga", 0.1671, 0.3348, 0.601], ["Ga", 0.33, 0.6675, 0.6006], ["Ga", 0.3319, 0.1668, 0.5995], ["Ga", 0.5008, 0.501, 0.5907], ["Ga", 0.6637, 0.8372, 0.5969], ["Ga", 0.5074, 0.0118, 0.5989], ["Ga", 0.6681, 0.3357, 0.599], ["Ga", 0.8362, 0.6731, 0.5975], ["Ga", 0.8388, 0.1662, 0.5988], ["N", 0.1665, 0.6662, 0.5855], ["N", 0.3386, 0.0049, 0.5844], ["N", 0.1687, 0.1712, 0.585], ["N", 0.3334, 0.5029, 0.5857], ["N", 0.4955, 0.8354, 0.586], ["N", 0.5005, 0.3339, 0.5844], ["N", 0.6665, 0.6699, 0.5841], ["N", 0.8347, 0.9995, 0.5844], ["N", 0.6757, 0.1733, 0.5844], ["N", 0.8359, 0.5044, 0.5861], ["N", 0.0009, 0.8373, 0.5837], ["N", 0.0034, 0.3359, 0.5852], ["Ga", 0.166, 0.6663, 0.5439], ["Ga", 0.3341, 0.0005, 0.5435], ["Ga", 0.1667, 0.1672, 0.5438], ["Ga", 0.3304, 0.5, 0.5431], ["Ga", 0.4983, 0.8338, 0.5438], ["Ga", 0.4998, 0.3308, 0.5426], ["Ga", 0.6687, 0.6688, 0.5422], ["Ga", 0.8347, 0.0009, 0.5433], ["Ga", 0.6683, 0.1673, 0.5434], ["Ga", 0.8344, 0.5004, 0.5441], ["Ga", 0.0007, 0.8347, 0.543], ["Ga", 0.0003, 0.3338, 0.5439], ["N", 0.0, 0.5, 0.5297], ["N", 0.1667, 0.8333, 0.5297], ["N", 0.0, 0.0, 0.5297], ["N", 0.1667, 0.3333, 0.5297], ["N", 0.3333, 0.6667, 0.5297], ["N", 0.3333, 0.1667, 0.5297], ["N", 0.5, 0.5, 0.5297], ["N", 0.6667, 0.8333, 0.5297], ["N", 0.5, 0.0, 0.5297], ["N", 0.6667, 0.3333, 0.5297], ["N", 0.8333, 0.6667, 0.5297], ["N", 0.8333, 0.1667, 0.5297], ["Ga", 0.0, 0.5, 0.4879], ["Ga", 0.1667, 0.8333, 0.4879], ["Ga", 0.0, 0.0, 0.4879], ["Ga", 0.1667, 0.3333, 0.4879], ["Ga", 0.3333, 0.6667, 0.4879], ["Ga", 0.3333, 0.1667, 0.4879], ["Ga", 0.5, 0.5, 0.4879], ["Ga", 0.6667, 0.8333, 0.4879], ["Ga", 0.5, 0.0, 0.4879], ["Ga", 0.6667, 0.3333, 0.4879], ["Ga", 0.8333, 0.6667, 0.4879], ["Ga", 0.8333, 0.1667, 0.4879], ["N", 0.1667, 0.6667, 0.4742], ["N", 0.3333, 1.0, 0.4742], ["N", 0.1667, 0.1667, 0.4742], ["N", 0.3333, 0.5, 0.4742], ["N", 0.5, 0.8333, 0.4742], ["N", 0.5, 0.3333, 0.4742], ["N", 0.6667, 0.6667, 0.4742], ["N", 0.8333, 1.0, 0.4742], ["N", 0.6667, 0.1667, 0.4742], ["N", 0.8333, 0.5, 0.4742], ["N", 0.0, 0.8333, 0.4742], ["N", 1.0, 0.3333, 0.4742], ["Ga", 0.1667, 0.6667, 0.4325], ["Ga", 0.3333, 1.0, 0.4325], ["Ga", 0.1667, 0.1667, 0.4325], ["Ga", 0.3333, 0.5, 0.4325], ["Ga", 0.5, 0.8333, 0.4325], ["Ga", 0.5, 0.3333, 0.4325], ["Ga", 0.6667, 0.6667, 0.4325], ["Ga", 0.8333, 1.0, 0.4325], ["Ga", 0.6667, 0.1667, 0.4325], ["Ga", 0.8333, 0.5, 0.4325], ["Ga", 0.0, 0.8333, 0.4325], ["Ga", 1.0, 0.3333, 0.4325], ["N", 0.0, 0.5, 0.4188], ["N", 0.1667, 0.8333, 0.4188], ["N", 0.0, 0.0, 0.4188], ["N", 0.1667, 0.3333, 0.4188], ["N", 0.3333, 0.6667, 0.4188], ["N", 0.3333, 0.1667, 0.4188], ["N", 0.5, 0.5, 0.4188], ["N", 0.6667, 0.8333, 0.4188], ["N", 0.5, 0.0, 0.4188], ["N", 0.6667, 0.3333, 0.4188], ["N", 0.8333, 0.6667, 0.4188], ["N", 0.8333, 0.1667, 0.4188], ["Ga", 0.0, 0.5, 0.377], ["Ga", 0.1667, 0.8333, 0.377], ["Ga", 0.0, 0.0, 0.377], ["Ga", 0.1667, 0.3333, 0.377], ["Ga", 0.3333, 0.6667, 0.377], ["Ga", 0.3333, 0.1667, 0.377], ["Ga", 0.5, 0.5, 0.377], ["Ga", 0.6667, 0.8333, 0.377], ["Ga", 0.5, 0.0, 0.377], ["Ga", 0.6667, 0.3333, 0.377], ["Ga", 0.8333, 0.6667, 0.377], ["Ga", 0.8333, 0.1667, 0.377], ["N", 0.1667, 0.6667, 0.3634], ["N", 0.3333, 1.0, 0.3634], ["N", 0.1667, 0.1667, 0.3634], ["N", 0.3333, 0.5, 0.3634], ["N", 0.5, 0.8333, 0.3634], ["N", 0.5, 0.3333, 0.3634], ["N", 0.6667, 0.6667, 0.3634], ["N", 0.8333, 1.0, 0.3634], ["N", 0.6667, 0.1667, 0.3634], ["N", 0.8333, 0.5, 0.3634], ["N", 0.0, 0.8333, 0.3634], ["N", 1.0, 0.3333, 0.3634], ["H", 0.3333, 1.0, 0.3416], ["H", 0.1667, 0.1667, 0.3416], ["H", 0.3333, 0.5, 0.3416], ["H", 0.5, 0.8333, 0.3416], ["H", 0.6667, 0.6667, 0.3416], ["H", 0.6667, 0.1667, 0.3416], ["H", 0.8333, 0.5, 0.3416], ["H", 0.0, 0.8333, 0.3416], ["H", 1.0, 0.3333, 0.3416], ["Ga", 0.9977, 0.4988, 0.9998], ["Ga", 0.1663, 0.8316, 0.9983], ["Ga", 0.997, 0.996, 0.0], ["Ga", 0.1654, 0.3298, 0.0015], ["Ga", 0.331, 0.6634, 0.9999], ["Ga", 0.3334, 0.1653, 0.0027], ["Ga", 0.4968, 0.4982, 0.9984], ["Ga", 0.6654, 0.8281, 0.9982], ["Ga", 0.4984, 0.9961, 0.0016], ["Ga", 0.6686, 0.3303, 0.999], ["Ga", 0.8356, 0.6665, 0.9989], ["Ga", 0.8293, 0.1643, 0.0068], ["N", 0.1653, 0.6644, 0.0135], ["N", 0.3315, 0.9965, 0.0141], ["N", 0.1635, 0.1621, 0.0147], ["N", 0.3298, 0.4979, 0.0139], ["N", 0.4984, 0.8283, 0.0139], ["N", 0.5022, 0.3333, 0.0133], ["N", 0.6678, 0.6641, 0.0131], ["N", 0.8319, 0.9975, 0.0136], ["N", 0.6632, 0.1622, 0.0155], ["N", 0.833, 0.4991, 0.0133], ["N", 0.0005, 0.8327, 0.0135], ["N", 0.9978, 0.332, 0.0138], ["Ga", 0.1671, 0.667, 0.055], ["Ga", 0.3323, 0.9987, 0.0555], ["Ga", 0.166, 0.1657, 0.0558], ["Ga", 0.3339, 0.5007, 0.0553], ["Ga", 0.4998, 0.8321, 0.0552], ["Ga", 0.501, 0.3345, 0.0549], ["Ga", 0.667, 0.666, 0.0545], ["Ga", 0.833, 0.9977, 0.0558], ["Ga", 0.6647, 0.1664, 0.0566], ["Ga", 0.8331, 0.5004, 0.0549], ["Ga", 0.0002, 0.8327, 0.0549], ["Ga", 0.0013, 0.3351, 0.0561], ["N", 0.0, 0.5, 0.0691], ["N", 0.1667, 0.8333, 0.0691], ["N", 0.0, 0.0, 0.0691], ["N", 0.1667, 0.3333, 0.0691], ["N", 0.3333, 0.6667, 0.0691], ["N", 0.3333, 0.1667, 0.0691], ["N", 0.5, 0.5, 0.0691], ["N", 0.6667, 0.8333, 0.0691], ["N", 0.5, 0.0, 0.0691], ["N", 0.6667, 0.3333, 0.0691], ["N", 0.8333, 0.6667, 0.0691], ["N", 0.8333, 0.1667, 0.0691], ["Ga", 0.0, 0.5, 0.1108], ["Ga", 0.1667, 0.8333, 0.1108], ["Ga", 0.0, 0.0, 0.1108], ["Ga", 0.1667, 0.3333, 0.1108], ["Ga", 0.3333, 0.6667, 0.1108], ["Ga", 0.3333, 0.1667, 0.1108], ["Ga", 0.5, 0.5, 0.1108], ["Ga", 0.6667, 0.8333, 0.1108], ["Ga", 0.5, 0.0, 0.1108], ["Ga", 0.6667, 0.3333, 0.1108], ["Ga", 0.8333, 0.6667, 0.1108], ["Ga", 0.8333, 0.1667, 0.1108], ["N", 0.1667, 0.6667, 0.1245], ["N", 0.3333, 1.0, 0.1245], ["N", 0.1667, 0.1667, 0.1245], ["N", 0.3333, 0.5, 0.1245], ["N", 0.5, 0.8333, 0.1245], ["N", 0.5, 0.3333, 0.1245], ["N", 0.6667, 0.6667, 0.1245], ["N", 0.8333, 1.0, 0.1245], ["N", 0.6667, 0.1667, 0.1245], ["N", 0.8333, 0.5, 0.1245], ["N", 0.0, 0.8333, 0.1245], ["N", 1.0, 0.3333, 0.1245], ["Ga", 0.1667, 0.6667, 0.1663], ["Ga", 0.3333, 1.0, 0.1663], ["Ga", 0.1667, 0.1667, 0.1663], ["Ga", 0.3333, 0.5, 0.1663], ["Ga", 0.5, 0.8333, 0.1663], ["Ga", 0.5, 0.3333, 0.1663], ["Ga", 0.6667, 0.6667, 0.1663], ["Ga", 0.8333, 1.0, 0.1663], ["Ga", 0.6667, 0.1667, 0.1663], ["Ga", 0.8333, 0.5, 0.1663], ["Ga", 0.0, 0.8333, 0.1663], ["Ga", 1.0, 0.3333, 0.1663], ["N", 0.0, 0.5, 0.1799], ["N", 0.1667, 0.8333, 0.1799], ["N", 0.0, 0.0, 0.1799], ["N", 0.1667, 0.3333, 0.1799], ["N", 0.3333, 0.6667, 0.1799], ["N", 0.3333, 0.1667, 0.1799], ["N", 0.5, 0.5, 0.1799], ["N", 0.6667, 0.8333, 0.1799], ["N", 0.5, 0.0, 0.1799], ["N", 0.6667, 0.3333, 0.1799], ["N", 0.8333, 0.6667, 0.1799], ["N", 0.8333, 0.1667, 0.1799], ["Ga", 0.0, 0.5, 0.2217], ["Ga", 0.1667, 0.8333, 0.2217], ["Ga", 0.0, 0.0, 0.2217], ["Ga", 0.1667, 0.3333, 0.2217], ["Ga", 0.3333, 0.6667, 0.2217], ["Ga", 0.3333, 0.1667, 0.2217], ["Ga", 0.5, 0.5, 0.2217], ["Ga", 0.6667, 0.8333, 0.2217], ["Ga", 0.5, 0.0, 0.2217], ["Ga", 0.6667, 0.3333, 0.2217], ["Ga", 0.8333, 0.6667, 0.2217], ["Ga", 0.8333, 0.1667, 0.2217], ["N", 0.1667, 0.6667, 0.2353], ["N", 0.3333, 1.0, 0.2353], ["N", 0.1667, 0.1667, 0.2353], ["N", 0.3333, 0.5, 0.2353], ["N", 0.5, 0.8333, 0.2353], ["N", 0.5, 0.3333, 0.2353], ["N", 0.6667, 0.6667, 0.2353], ["N", 0.8333, 1.0, 0.2353], ["N", 0.6667, 0.1667, 0.2353], ["N", 0.8333, 0.5, 0.2353], ["N", 0.0, 0.8333, 0.2353], ["N", 1.0, 0.3333, 0.2353], ["H", 0.3333, 1.0, 0.2571], ["H", 0.1667, 0.1667, 0.2571], ["H", 0.3333, 0.5, 0.2571], ["H", 0.5, 0.8333, 0.2571], ["H", 0.6667, 0.6667, 0.2571], ["H", 0.6667, 0.1667, 0.2571], ["H", 0.8333, 0.5, 0.2571], ["H", 0.0, 0.8333, 0.2571], ["H", 1.0, 0.3333, 0.2571], ["N", 0.1529, 0.849, 0.6364], ["O", 0.9921, 0.5716, 0.7607], ["Ti", 0.1168, 0.0905, 0.8169], ["O", 0.8404, 0.599, 0.7007], ["O", 0.9982, 0.0001, 0.9597], ["O", 0.3655, 0.172, 0.8144], ["Ca", 0.0373, 0.3126, 0.7911], ["O", 0.1434, 0.0087, 0.852], ["O", 0.5644, 0.8865, 0.9107], ["O", 0.1558, 0.3025, 0.9629], ["Ca", 0.8153, 0.4084, 0.9254], ["O", 0.8018, 0.8542, 0.688], ["Ti", 0.2015, 0.8523, 0.8496], ["O", 0.6008, 0.2246, 0.86], ["O", 0.7744, 0.5518, 0.7931], ["Ca", 0.9421, 0.475, 0.7174], ["Ca", 0.4853, 0.8589, 0.6621], ["O", 0.6627, 0.8405, 0.6364], ["Ca", 0.5728, 0.9915, 0.8708], ["Ti", 0.4235, 0.1542, 0.8503], ["Ti", 0.0074, 0.8045, 0.9353], ["O", 0.1304, 0.6215, 0.6892], ["O", 0.9735, 0.4105, 0.8673], ["O", 0.3898, 0.6503, 0.7582], ["Ti", 0.2858, 0.9781, 0.7734], ["N", 0.1714, 0.3454, 0.6417], ["O", 0.7321, 0.8651, 0.7824], ["N", 0.5986, 0.6273, 0.7242], ["O", 0.7351, 0.3447, 0.7413], ["Ca", 0.009, 0.7283, 0.7956], ["O", 0.7786, 0.1035, 0.8474], ["Ti", 0.1931, 0.6087, 0.764], ["N", 0.3336, 0.1702, 0.6396], ["O", 0.252, 0.875, 0.8137], ["O", 0.2146, 0.2906, 0.8121], ["N", 0.9423, 0.072, 0.8083], ["Ti", 0.5095, 0.8422, 0.9462], ["O", 0.7631, 0.5071, 0.8823], ["Ca", 0.6148, 0.6245, 0.7752], ["Ca", 0.491, 0.1605, 0.9378], ["N", 0.0168, 0.6957, 0.8525], ["O", 0.7972, 0.1799, 0.9048], ["N", 0.0247, 0.6718, 0.911], ["Ca", 0.8105, 0.3006, 0.6592], ["O", 0.0762, 0.8876, 0.6914], ["Ti", 0.1873, 0.5207, 0.6661], ["O", 0.3284, 0.6769, 0.959], ["N", 0.2844, 0.4857, 0.6969], ["O", 0.8601, 0.7983, 0.907], ["Ti", 0.8167, 0.4346, 0.7738], ["Ti", 0.086, 0.0212, 0.7195], ["O", 0.3655, 0.9881, 0.8692], ["Ca", 0.7756, 0.4201, 0.8378], ["Ti", 0.0955, 0.5961, 0.879], ["Ti", 0.4082, 0.3689, 0.8096], ["O", 0.1355, 0.0, 0.9153], ["O", 0.2199, 0.2597, 0.914], ["Ca", 0.6592, 0.6255, 0.9338], ["O", 0.4656, 0.0772, 0.7638], ["Ca", 0.502, 0.2633, 0.7368], ["O", 0.3181, 0.1582, 0.9632], ["N", 0.252, 0.8059, 0.7604], ["Ca", 0.2474, 0.844, 0.7105], ["Ti", 0.031, 0.1883, 0.6583], ["O", 0.4649, 0.5696, 0.8162], ["Ca", 0.3808, 0.7278, 0.8193], ["Ti", 0.9316, 0.982, 0.7716], ["Ti", 0.1844, 0.9897, 0.6581], ["Ti", 0.8746, 0.6933, 0.8763], ["Ti", 0.5856, 0.6312, 0.8491], ["N", 0.1523, 0.8119, 0.9581], ["O", 0.5734, 0.9561, 0.8049], ["O", 0.3207, 0.6531, 0.6408], ["Ti", 0.4333, 0.6347, 0.7203], ["O", 0.649, 0.3258, 0.6375], ["O", 0.188, 0.567, 0.9094], ["N", 0.0166, 0.1322, 0.744], ["N", 0.5273, 0.5625, 0.8866], ["Ti", 0.1619, 0.1166, 0.8865], ["O", 0.2598, 0.7193, 0.8603], ["Ca", 0.5229, 0.9107, 0.7572], ["O", 0.9823, 0.3022, 0.6899], ["O", 0.8677, 0.1651, 0.6379], ["Ti", 0.4819, 0.1665, 0.6577], ["O", 0.1759, 0.5645, 0.7997], ["O", 0.1054, 0.4245, 0.7452], ["O", 0.4975, 0.9885, 0.9625], ["O", 0.8543, 0.6802, 0.9594], ["O", 0.3585, 0.9981, 0.6768], ["O", 0.824, 0.7007, 0.6364], ["O", 0.8491, 0.3399, 0.8005], ["O", 0.9143, 0.8443, 0.741], ["Ti", 0.1687, 0.1563, 0.947], ["Ti", 0.0998, 0.2935, 0.7177], ["Ca", 0.3628, 0.3517, 0.6725], ["O", 0.5551, 0.4277, 0.8403], ["Ti", 0.824, 0.8547, 0.6507], ["N", 0.1404, 0.1729, 0.6925], ["O", 0.5102, 0.2771, 0.6885], ["O", 0.6869, 0.2961, 0.9624], ["O", 0.5805, 0.3719, 0.9191], ["N", 0.0046, 0.0122, 0.6403], ["Ti", 0.1431, 0.6486, 0.941], ["Ca", 0.8137, 0.9743, 0.9213], ["Ca", 0.3148, 0.4785, 0.9301], ["O", 0.2442, 0.0453, 0.7363], ["O", 0.6032, 0.8138, 0.8448], ["O", 0.0102, 0.4988, 0.9603], ["O", 0.5456, 0.0482, 0.6372], ["N", 0.0934, 0.9732, 0.7866], ["N", 0.663, 0.8373, 0.9586], ["Ca", 0.984, 0.6692, 0.6623], ["O", 0.4656, 0.3871, 0.7744], ["O", 0.4787, 0.5069, 0.9608], ["Ti", 0.5493, 0.408, 0.8837], ["O", 0.9992, 0.1251, 0.8816], ["Ti", 0.9001, 0.217, 0.8738], ["Ti", 0.7219, 0.9537, 0.8174], ["Ti", 0.7877, 0.7178, 0.7137], ["O", 0.7771, 0.7117, 0.8464], ["O", 0.9997, 0.4891, 0.6402], ["O", 0.4626, 0.8076, 0.7093], ["O", 0.3619, 0.2378, 0.876]]}, "definitions": "The barrier for holes is the channel's valence edge less the insulator's, and that for electrons is the insulator's conduction edge less the channel's. By our own rule, the glass's valence edge passes over one filled level for every 20 anions, which in oxides usually puts it 0.2 to 0.7 eV under the highest, and with nitrogen can put it further. Its conduction edge passes over up to as many empty levels that are spread over fewer than ten atoms.", "run_times": ["r²SCAN and HSE06 on the channel's crystal (4 atoms): 11 s on 16 vCPUs (Intel Xeon).", "melt, quench and vibrations of the glass with PET-MAD, 6 runs (110 atoms): 2,108 to 2,234 s each on 4 vCPUs (AMD EPYC).", "r²SCAN relaxation of the glass in the DFT code, 6 runs (110 atoms): 172 to 1,082 s each on 16 vCPUs (AMD EPYC, Intel Xeon).", "levels of the glass in the DFT code, once with HSE06 and twice with dielectric-dependent PBE0, 6 runs (110 atoms): 370 to 773 s each on 16 vCPUs (AMD EPYC, Intel Xeon).", "melt and quench of the insulator on the channel with PET-MAD, 10 runs (291 atoms): 683 to 1,849 s each on 16 vCPUs (AMD EPYC, Intel Xeon).", "r²SCAN relaxation of the stack in the DFT code, 10 runs (381 atoms): 472 to 1,217 s each on 16 vCPUs (AMD EPYC, Intel Xeon)."]}